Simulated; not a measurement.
{"formula": "RbK3Pa2Se6", "space_group": "C2/m", "property": "magnetic ground state among collinear orders", "method": {"name": "r²SCAN+rVV10", "program": "dft", "known_error": "On compounds of Ce, Yb and the actinides in our tests, it told rightly whether a magnet has a net moment or is an antiferromagnet in 29 of 41, and gave moments to 30 of 43 that have no magnetic order. Its competing phases and elements may have used any of our builds. Put on one zero, their energies agreed within 0.13 meV per atom in nine of ten, but about one magnetic run in fifty ended in another state."}, "notes": ["The moments are spins alone, and a site's is that within a sphere whose radius is about 0.4 of its atom's shortest bond.", "The values with spin–orbit coupling rest on a further run, with no atom moved and the spins started along c. All the others leave it out.", "Few compounds of Pa have been made, so a missing competing phase is likelier than usual.", "A partly filled 5f shell has several states in r²SCAN, and a calculation can end in one that is up to 0.1 eV per atom above the lowest, with another gap and another ranking of the magnetic orders.", "The moments on protactinium are the spins alone, without the orbital moment, which opposes the spin and is usually as large or larger. The real moments on protactinium, and their order, may be quite different, or they may vanish.", "The fillings of the 5f orbitals in these states weren't compared, so some of the difference between them may not be a coupling of the spins.", "r²SCAN puts the filled 5f levels of protactinium too high and the empty ones too low, so the real gap may be much wider than r²SCAN's.", "With spin–orbit coupling a gap in r²SCAN+rVV10 is usually too narrow, so it needn't be nearer the real one than the gap without."], "caution": "Some of these results are doubtful; see the notes after them.", "values": {"magnetic_order": "antiferromagnetic", "kind_of_order_is_decided_in_this_method": true, "net_moment_μB_per_formula_unit": 0.0, "site_moments_μB": {"Pa": [0.95, -0.95]}, "with_spin_orbit": {"sizes_of_spin_moments_μB": {"Pa": 0.86}}, "without_it_on_the_same_k_points": {"sizes_of_spin_moments_μB": {"Pa": 0.95}}, "list_of_orders": [{"order": "the ground state's order (spins opposed in all of the Pa–Pa pairs at 4.26 Å, half at 4.43 Å and none at 7.91 Å)", "energy_meV_per_magnetic_atom": -90}, {"order": "spins opposed in all of the Pa–Pa pairs at 4.26 Å, half at 4.43 Å and half at 7.91 Å", "energy_meV_per_magnetic_atom": -90}, {"order": "spins opposed in all of the Pa–Pa pairs at 4.26 Å, half at 4.43 Å and all at 7.91 Å", "energy_meV_per_magnetic_atom": -89}, {"order": "spins opposed in none of the Pa–Pa pairs at 4.26 Å, none at 4.43 Å and half at 7.91 Å", "energy_meV_per_magnetic_atom": -0.2}, {"order": "parallel spins", "energy_meV_per_magnetic_atom": 0}]}, "structure": {"cell": {"a": 19.578, "b": 4.349, "c": 9.291, "beta": 103.81}, "sites": [["Rb", "2a", 0, 0, 0], ["K", "2c", 0, 0, 0.5], ["K", "4i", 0.3461, 0, 0.1658], ["Pa", "4i", 0.333, 0, 0.6662], ["Se", "4i", 0.1774, 0, 0.1343], ["Se", "4i", 0.1772, 0, 0.5564], ["Se", "4i", 0.4753, 0, 0.7271]], "relaxed_in": "r²SCAN+rVV10", "starting_structure": "a calculated one from the Alexandria database"}, "ground_state": {"method": "r²SCAN+rVV10", "program": "dft", "energy_above_hull_meV_per_atom": 49}, "notes_on_the_results": {"notes": ["By their coarse meshes of k-points, the list's energies can be several meV off.", "Spins are opposed in all of the Pa–Pa pairs at 4.35 Å and in half at 4.48 Å. The spins form (110) layers 1.4 to 2.8 Å apart, two up and two down.", "This is the lowest state found from 13 collinear starts. The list's distances and energies, per Pa, are from rougher runs with fewer k-points, on the structure relaxed from parallel spins. With the two compared states relaxed and with the full k-points, this state lies 108 meV per Pa below parallel spins. The list leaves out further states, from +0.3 up. In the list, the states at −0.2 and 0 are metals.", "The ground state's band edges weren't searched for again with spin–orbit coupling, so its gap with that may be too wide."]}}